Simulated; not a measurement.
{"formula": "Rb3CrNp2S6", "space_group": "C2/m", "property": "magnetic ground state among collinear orders", "method": {"name": "r²SCAN+rVV10", "program": "dft", "known_error": "On compounds of Ce, Yb and the actinides in our tests, it told rightly whether a magnet has a net moment or is an antiferromagnet in 29 of 41, and gave moments to 30 of 43 that have no magnetic order."}, "notes": ["The moments are spins alone, and a site's is that within a sphere whose radius is about 0.4 of its atom's shortest bond.", "A label such as S1 counts that element's sites, in the structure's order.", "The values with spin–orbit coupling rest on a further run, with no atom moved and the spins started along c. All the others leave it out. A small change in an actinide's spin doesn't show that the coupling matters little.", "A partly filled 5f shell has several states in r²SCAN, and a calculation can end in one that is up to 0.1 eV per atom above the lowest, with another gap and another ranking of the magnetic orders.", "The moments on neptunium are the spins alone, without the orbital moment, which opposes the spin and is usually as large or larger. The real moments on neptunium, and their order, may be quite different, or they may vanish.", "r²SCAN puts the filled 5f levels of neptunium too high and the empty ones too low, so the real gap may be much wider than r²SCAN's.", "The ground state's two gaps alone don't show whether spin–orbit coupling has inverted the bands.", "With spin–orbit coupling a gap in r²SCAN+rVV10 is usually too narrow, unless the bands are inverted, so it needn't be nearer the real one than the gap without."], "caution": "Some of these results are doubtful; see the notes after them.", "structure": {"cell": {"a": 6.988, "b": 11.916, "c": 7.91, "beta": 106.65}, "sites": [["Rb", "2a", 0, 0, 0], ["Rb", "4g", 0, 0.3295, 0], ["Cr", "2d", 0, 0.5, 0.5], ["Np", "4h", 0, 0.1691, 0.5], ["S", "4i", 0.2598, 0, 0.6878], ["S", "8j", 0.2174, 0.3471, 0.6886]], "relaxed_in": "r²SCAN+rVV10", "starting_structure": "a calculated one from the Alexandria database"}, "values": {"magnetic_order": "antiferromagnetic", "kind_of_order_is_decided_in_this_method": true, "net_moment_μB_per_formula_unit": 0.0, "site_moments_μB": {"Cr": [3.07, -3.07], "Np": [3.59, -3.59], "S1": [0.05, -0.05], "S2": [0.06, -0.06]}, "with_spin_orbit": {"sizes_of_spin_moments_μB": {"Cr": 3.1, "Np": 3.43}}, "without_it_on_the_same_k_points": {"sizes_of_spin_moments_μB": {"Cr": 3.07, "Np": 3.59}}}, "ground_state": {"method": "r²SCAN+rVV10", "program": "dft", "energy_above_hull_meV_per_atom": 57}, "notes_on_the_results": {"notes": ["By their coarse meshes of k-points, the list's energies can be several meV off.", "Spins are parallel out to 7.89 Å, and opposed in all of the Cr–Cr pairs at 7.91 Å and in all of the Np–Np pairs at 7.91 Å. The spins form alternating (001) layers, 7.6 Å apart.", "This is the lowest state found from 13 collinear starts. The list's distances and energies, per Cr or Np atom, are from rougher runs with fewer k-points, on the structure to which parallel spins first relaxed. With the two compared states relaxed and with the full k-points, this state lies 18.8 meV per Cr or Np atom below the state that parallel spins led to. The list leaves out further states, from −19.2 up. In the list, the states at −55, −26, 0 and +392 are metals."]}}